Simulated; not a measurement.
{"formula": "MnSc2Se2S2", "space_group": "Cm", "property": "magnetic ground state among collinear orders", "method": {"name": "r²SCAN", "program": "dft", "known_error": "On insulators without a U in our tests, it told rightly whether a magnet has a net moment or is an antiferromagnet in 124 of 135, missed measured ordered moments by 0.4 μB on average, and gave an order to 9 of 22 that really have none. Its competing phases and elements may have used one too. Put on one zero, their energies agreed within 0.13 meV per atom in nine of ten, but about one magnetic run in fifty ended in another state."}, "notes": ["The moments are spins alone, and a site's is that within a sphere whose radius is about 0.4 of its atom's shortest bond.", "A label such as Se2 counts that element's sites, in the structure's order."], "caution": "Some of these results are doubtful; see the notes after them.", "values": {"magnetic_order": "antiferromagnetic", "kind_of_order_is_decided_in_this_method": true, "net_moment_μB_per_formula_unit": 0.0, "site_moments_μB": {"Mn": [4.3, -4.3], "Se2": [0.03, -0.03], "S1": [0.04, -0.04]}, "list_of_orders": [{"order": "the ground state's order (spins opposed in none of the Mn–Mn pairs at 3.76 Å, none at 6.54 Å and all at 7.19 Å)", "energy_meV_per_magnetic_atom": -16.6}, {"order": "spins opposed in all of the Mn–Mn pairs at 3.76 Å, none at 6.54 Å and half at 7.19 Å", "energy_meV_per_magnetic_atom": -12.5}, {"order": "spins opposed in all of the Mn–Mn pairs at 3.76 Å, all at 6.54 Å and half at 7.19 Å", "energy_meV_per_magnetic_atom": -12.3}, {"order": "spins opposed in none of the Mn–Mn pairs at 3.76 Å, all at 6.54 Å and all at 7.19 Å", "energy_meV_per_magnetic_atom": -10.0}, {"order": "parallel spins", "energy_meV_per_magnetic_atom": 0}]}, "structure": {"cell": {"a": 13.877, "b": 3.757, "c": 6.545, "beta": 117.58}, "sites": [["Mn", "2a", 0, 0, 0], ["Sc", "2a", 0.262, 0, 0.3071], ["Sc", "2a", 0.7312, 0, 0.7543], ["Se", "2a", 0.1135, 0, 0.4644], ["Se", "2a", 0.369, 0, 0.053], ["S", "2a", 0.6335, 0, 0.0099], ["S", "2a", 0.867, 0, 0.5789]], "relaxed_in": "r²SCAN", "starting_structure": "a calculated one, made by putting other elements into a structure from the Materials Project or the Crystallography Open Database and relaxing it with the learned potential PET-OMat"}, "ground_state": {"method": "r²SCAN", "program": "dft", "energy_above_hull_meV_per_atom": 32}, "notes_on_the_results": {"notes": ["By their coarse meshes of k-points, the list's energies can be several meV off.", "Spins are parallel out to 6.54 Å, and opposed in all of the Mn–Mn pairs at 7.19 Å and in all at 7.24 Å. The spins form alternating (100) layers, 6.2 Å apart.", "This is the lowest state found from six collinear starts. The list's distances and energies, per Mn, are from rougher runs with fewer k-points, on the structure relaxed from parallel spins. With the full k-points, and relaxed only where that promised a gain, this state lies 16.2 meV per Mn below parallel spins. Relaxing this order promised next to no gain, so its structure is the one to which the parallel start relaxed. The list leaves out further states, from −7.3 up.", "Without a U, the gap in r²SCAN of a compound with moments on an open d shell can be several times too narrow."]}}